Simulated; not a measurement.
{"fragment": "NiCl", "formula": "NiCl", "covered_by": "Ni*, 21 in the cell, or 22.4 a nm²", "face": "NiAl(110)", "about": "Part of a network of reactions for the thermal atomic layer deposition of NiAl on itself. The slab was cut from the crystal at rev-vdW-DF2's lattice (a = 2.881 Å), and is 6.2 Å thick, with its lowest 50% of atoms held and Al and Ni outermost. In rev-vdW-DF2 it had the lowest surface energy of 8 endings of 5 low-index faces that aren't polar, each in its smallest cell, at chemical potentials midway between those of the film's equilibria with its two neighbouring solids. In rev-vdW-DF2's tests of this slab with Cl, CO and an adatom, a finer k-mesh than the energies' moved an energy of adsorption by up to 0.02 eV (1.2%), a wider cell (where the site was the same) by 0.01 eV (1.1%), and more held layers by 0.04 eV (2.9%), where the percentages are of those energies' mean size.", "method": "Plane-wave PAW DFT in our DFT code. rev-vdW-DF2 made the structures and vibrations, from starts that learned potentials proposed, and r²SCAN+rVV10, optB88-vdW and RPBE are single points on those structures. optB88-vdW is close kin to rev-vdW-DF2, so their agreement shows little. RPBE has no dispersion, so it binds large fragments too weakly, to the slab and to each other. A star marks what is adsorbed. Energies are electronic, with no zero-point energy unless they say so. PET-MAD ran with D3 dispersion. The slab is Al32Ni32, with its lowest 32 atoms held, in a cell of 0.94 nm² by 25 Å, with a dipole correction. Its k-mesh is 2×2 shifted for structures and 3×3 for energies, which are extrapolated from a Gaussian smearing of 0.2 eV. Each energy had a search for lower electronic states. rev-vdW-DF2's also tested for a magnet, and the other methods have spin only where it found one. In a bond or a structure the slab's atoms are marked (s) and the layer's (l), and z is from the slab's highest atom under the layer alone. Atoms count as bonded within 1.22 times the sum of their covalent radii plus 0.1 Å, and hollows of different stacking aren't told apart. Wavenumbers are with the slab held still, so by the reduced mass the stretch of a bond to one of its atoms is too low, by up to about half where that atom is much the lighter. The layer is held still too, so the stretch of a heavy atom's bond to one of its light atoms can be several times too low. The layer serves as the surface. Its atoms stay near their places in the lowest arrangement found in which all touch the slab, and none of the slab's moves by over about 1.8 Å. Each energy is taken against that layer alone. Whatever the equation names is added to the whole layer. Whether such a layer would form, or last at a process's temperature, isn't tested here.", "the_layer_alone_in_rev-vdW-DF2": {"copies_by_their_bonds": {"Ni to 1 Al and 1 Ni": 8, "Ni to 2 Al and 1 Ni": 6, "Ni to 1 Al": 4, "Ni to 2 Al and 2 Ni": 2, "Ni to 1 Ni": 1}, "contacts_of_bonding_length_between_copies": {"Ni–Ni": 63}}, "known_errors": ["Against 9 binding energies of H, O and small molecules on Ru, Rh and Ir, derived from measurements, the mean absolute error was 0.33 eV (29% of the mean size) in rev-vdW-DF2, 0.49 (43%) in r²SCAN+rVV10, 0.33 (29%) in optB88-vdW and 0.29 (25%) in RPBE. In rev-vdW-DF2, all of them were too strong. RPBE's error is mostly that of NH₃ and two alkanes, which it binds too weakly or not at all. In rev-vdW-DF2, 7 differences between them of over 0.2 eV (0.61 on average) were 25% off, and 100% had the right sign. So rev-vdW-DF2 missed our pass mark (0.2 eV and 25%, with differences under 50% off and 85% right in sign). Trends between faces are barely tested. No measured case had a halogen, a precursor or a large ligand, or was on Mo or a compound.", "In all 26 whole reactions that were checked against tabulated enthalpies (of metal halides, carbonyls and RuO₄), all four methods put the way from the gaseous precursor to the film too far uphill, by a mean 1.6 to 1.9 eV a molecule (47% to 57% of the mean size). Their spread doesn't show this error, and how it's shared among the steps is unknown.", "That check is of clean faces. Among spectators only two values were checked, water's binding among O on Ru and CO's barrier to burning among O on Rh (with 0.44 of a layer, against the measured 0.5), and the mean absolute error was 0.18 eV (20% of the mean size) in rev-vdW-DF2, 0.33 (37%) in r²SCAN+rVV10, 0.18 (21%) in optB88-vdW and 0.27 (30%) in RPBE. These are too few for a pass.", "A lower arrangement may exist. A fragment that is no step's reactant has seldom had such a start.", "Of 161 random states and tops on covered faces, a search twice as long from another seed found one lower by over 0.1 eV for 29 (18%), by 1.12 eV at most, and only a higher one for 25. It found one for 1 of the 2 that had none.", "In 14 random cases with no spin in the narrower cells, VASP's r²SCAN+rVV10 gave the saddles' heights over their two ends within 0.008 eV of this program's on average (1.0% of their mean size), and 0.04 eV at worst."], "search": "The learned potential PET-MAD relaxed 40 starts, and then 16 changes to the lowest. Another learned potential relaxed the lowest again, with more starts. DFT relaxed 5 of the proposed structures.", "reaction": "Ni(solid) + HCl(g) → NiCl* + 0.5 H2(g)", "its_energy_eV": {"covered": {"rev-vdW-DF2": -1.18, "r²SCAN+rVV10": -1.31, "optB88-vdW": -1.47, "RPBE": -1.66, "range": "0.48 eV, 34% of their mean size (0.29 eV without RPBE)", "signs": "agree"}, "clean": {"rev-vdW-DF2": -0.48, "r²SCAN+rVV10": -0.39, "optB88-vdW": -0.59, "RPBE": -0.21}}, "rise_from_the_clean_face_eV": {"rev-vdW-DF2": -0.7, "r²SCAN+rVV10": -0.92, "optB88-vdW": -0.88, "RPBE": -1.45, "range": "0.75 eV, 76% of their mean size (0.22 eV without RPBE)", "signs": "agree"}, "in_rev-vdW-DF2": {"bonded": "Ni to 7 Ni; Cl to 2 Ni", "bonded_on_the_clean_face": "Ni to 2 Al and 2 Ni; Cl to 1 Al", "bonds_to_the_slab_Å": {"Ni1–Ni(l)": [2.34, 2.41, 2.45, 2.51, 2.6, 2.62, 2.76], "Cl2–Ni(l)": [2.25, 2.3]}, "own_bonds_Å": {"Ni1–Cl2": 2.25}, "bader_charge_e": -0.32, "bader_charges_e": {"Ni1": 0.16, "Cl2": -0.48}, "work_function_eV": {"the_layer_alone": 5.3, "with_it": 5.14}, "moment_of_the_cell_μB": {"the_layer_alone": 1.29, "with_it": 8.37}, "wavenumbers_cm-1": "98 115 124 176 189 264", "structure_Å": "Ni1 0.00 0.00 3.43; Cl2 -0.97 1.45 4.85; Ni(l) 0.00 -1.62 1.65; Ni(l) -2.10 1.69 2.87; Ni(l) 0.27 2.59 3.36; Ni(l) 2.01 -1.29 2.66; Ni(l) 2.02 1.07 2.57; Ni(l) -1.92 -0.31 1.68; Ni(l) -0.03 1.21 1.42"}, "doubts": ["Some of these results are doubtful; see the notes after them."], "notes_on_the_results": {"doubts": ["NiCl* moves an atom of the slab or the layer by 1.53 Å, so it doesn't simply lie on the face as that was cut.", "NiCl* has a moment in r²SCAN+rVV10 that differs from rev-vdW-DF2's by over 2 μB, so that energy may include the slab's own magnetism.", "In rev-vdW-DF2 1 of 5 starts of NiCl* didn't stay as they were. The lowest of those moved an atom of the surface by 1.7 Å, 0.10 eV below the given state, which may be short-lived.", "The layer alone has a moment in r²SCAN+rVV10 and RPBE that differs from rev-vdW-DF2's by over 2 μB, so that energy may include the slab's own magnetism.", "The layer alone had the program's warning on its electronic state: unconfirmed state."]}, "run_times": ["a search for a fragment's layers with the learned potential PET-MAD (86 atoms): 1,406 s on 16 vCPUs (AMD EPYC).", "anneals by molecular dynamics, and relaxations with a learned potential, and not DFT (85 atoms): 86 s on one shared H100.", "relaxations with a learned potential, and not DFT, 2 runs (85 to 87 atoms): 1 to 10 s each on one shared H100.", "rev-vdW-DF2 relaxation of a slab in our DFT code, 10 runs (85 to 87 atoms): 142 to 358 s each on 16 vCPUs (AMD EPYC, Intel Xeon).", "rev-vdW-DF2 single point on a slab in our DFT code, with a search for lower electronic states, 5 runs (85 to 87 atoms): 182 to 466 s each on 16 vCPUs (AMD EPYC, Intel Xeon).", "a search for a fragment's poses with the learned potential PET-MAD (87 atoms): 138 s on 16 vCPUs (AMD EPYC).", "r²SCAN+rVV10 single point on a slab in our DFT code, with a search for lower electronic states, 2 runs (85 to 87 atoms): 674 to 1,963 s each on 16 vCPUs (AMD EPYC, Intel Xeon).", "optB88-vdW single point on a slab in our DFT code, with a search for lower electronic states, 2 runs (85 to 87 atoms): 352 to 643 s each on 16 vCPUs (AMD EPYC, Intel Xeon).", "RPBE single point on a slab in our DFT code, with a search for lower electronic states, 2 runs (85 to 87 atoms): 181 to 316 s each on 16 vCPUs (AMD EPYC, Intel Xeon).", "rev-vdW-DF2 force constants of an adsorbate by finite differences in our DFT code (87 atoms): 315 s on 16 vCPUs (AMD EPYC)."]}